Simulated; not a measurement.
{"formula": "HfO2", "space_group": "P2_1/c", "property": "point defect", "of": {"defect": "interstitial Pd"}, "method": {"name": "DD-RSH-CAM supercell at one k-point, with the atoms relaxed from where r²SCAN left them after a search in PBEsol, and corrected for its size, with r²SCAN's changes of energy in a larger supercell of 144 atoms", "program": "VASP 6.6.1, with our DFT code for the band gap and the permittivities, and pydefect 0.10.1 for the correction", "known_error": "Only four levels of V to Ni in semiconductors were checked, which were 0.5 eV from measured ones on average and up to 1.2; those tests had no larger supercell, no relaxation in the hybrid and no 4d or 5d guest. This method failed a later check on impurities of many sorts, though it would have passed without the cases in Ge. It missed 6 of 24 measured levels, and we allowed at most a fifth. With each missed one put at a band edge, it was off by 19% of the gap on average, and a guess of mid-gap by 28%. That leaves out 82 more, which it hadn't settled or hadn't been run for. Of the 17 in hosts other than Ge it missed 3, and was off by 14%, against that guess's 25%."}, "notes": ["Charges from +4 to −2 were calculated, in a supercell of 72 atoms whose images lie 9.5 Å apart. There, at one mean-value k-point, away from Γ, VASP relaxed 33 defect structures with PBEsol, and then, with r²SCAN, the best at each charge that the defect held. A relaxation stops, often at its first step in the second functional, once it is predicted to gain under 4 meV more in the first or 8 meV in the second, and that gain is counted. One that runs out of steps may have up to 50 meV left. The size correction (after Kumagai and Oba) uses a static permittivity of 15 to 20 by axis.", "Where Pd has a partly filled d or f shell, its levels are less sure, since its starting structures and spins come from semilocal functionals, and a hybrid too can misplace such a shell.", "Each charge's spin was chosen at a k-point that splits degenerate levels, and in PBEsol unless another came close there, so a higher one may be the true one. Only its likeliest places were calculated, so a lower one may have been missed. Only the nearest neighbours are listed, so longer bonds may be left out.", "The remaining notes are on the crystal's structure and ground state.", "The gap in r²SCAN is typically 20 to 30% too narrow, by our tests."], "structure": {"cell": {"a": 5.115, "b": 5.181, "c": 5.296, "beta": 99.48}, "sites": [["Hf", "4e", 0.2238, 0.0419, 0.2918], ["O", "4e", 0.0519, 0.7424, 0.5216], ["O", "4e", 0.4302, 0.1667, 0.6556]], "relaxed_in": "r²SCAN", "starting_structure": "a measured one from the Crystallography Open Database"}, "values": {"host_band_gap_eV": 6.87, "stable_charges": [4, 3, 2, 1, 0, -2], "transition_levels": [{"charges": "+4/+3", "above_valence_band_eV": 0.46, "below_conduction_band_eV": 6.41}, {"charges": "+3/+2", "above_valence_band_eV": 0.74, "below_conduction_band_eV": 6.12}, {"charges": "+2/+1", "above_valence_band_eV": 3.53, "below_conduction_band_eV": 3.34}, {"charges": "+1/0", "above_valence_band_eV": 4.06, "below_conduction_band_eV": 2.81}, {"charges": "0/-2", "above_valence_band_eV": 5.74, "below_conduction_band_eV": 1.13}], "capture_of_a_carrier": {"charge_before": 1, "captures": "hole", "zero_phonon_line_eV": 3.53, "relaxation_energy_eV": 1.5, "mean_phonon_energy_meV": 60, "huang_rhys_factor": 24.8, "classical_barrier_to_nonradiative_capture_eV": 0.69, "emission_peak_if_radiative_eV": 2.03, "emission_width_at_300_K_eV": 0.78}}, "ground_state": {"method": "r²SCAN", "program": "our DFT code", "energy_above_hull_meV_per_atom": 0, "magnetic_order": "none"}, "notes_on_the_results": {"notes": ["VASP then relaxed the perfect cell and seven of the defect's structures in DD-RSH-CAM, on the same lattice. The perfect cell's atoms moved by up to 0.05 Å, which gained 0.12 eV, and the defect's structures were given the same moves beforehand. The valence-band top is the perfect cell's highest level, moved by r²SCAN's step from its k-point to the true top. The gap of 6.87 eV is DD-RSH-CAM's by our DFT code on r²SCAN's structure, plus the 0.10 eV by which relaxing widened it at the cell's k-point. These values leave out spin–orbit coupling, which hardly changes the ground state's gap. DD-RSH-CAM's share of exact exchange falls from 100% at short range to 22% at long range, which is the inverse of the crystal's electronic permittivity, and is half way between at 0.3 Å. Where a band edge is made of d levels whose shell isn't full, DD-RSH-CAM's gap can be far too wide: by 1 to 3 eV in the monoxides from MnO to NiO (Liu et al., 2020, J. Phys.: Condens. Matter 32, 015502). In our tests it is 0.7 eV too wide in TiO₂, whose shell is empty, and in LiCoO₂, whose cobalt has no moment, it is 6.5 eV where HSE06 gives 4.2.", "With r²SCAN, VASP also relaxed the states that are stable or nearly so in a larger supercell, of 144 atoms whose images lie 12.4 Å apart, and corrected them likewise. That changed their energies by −0.09 eV at +4, −0.07 eV at +3, 0.00 eV at +2, +0.01 eV at +1, 0.00 eV at 0, +0.04 eV at −1 and +0.07 eV at −2. DD-RSH-CAM wasn't run in that cell, and its energies at those charges are given the same changes.", "As the Fermi level rises through the gap, the defect's charge goes from +4 to +3, then +2, then +1, then 0, then −2. (+4/+3) lies 0.46 eV above the valence-band top and 6.41 eV below the conduction-band bottom. (+3/+2) lies 0.74 eV above the valence-band top and 6.12 eV below the conduction-band bottom. (+2/+1) lies 3.53 eV above the valence-band top and 3.34 eV below the conduction-band bottom. (+1/0) lies 4.06 eV above the valence-band top and 2.81 eV below the conduction-band bottom. (0/−2) lies 5.74 eV above the valence-band top and 1.13 eV below the conduction-band bottom. It takes more than one electron at once (negative U), and there the charge −1 lies 0.21 eV higher.", "Counting from the valence-band top, the study from r²SCAN's energies, in HSE06's gap of 5.7 eV, has (+3/+2) at 0.36 eV; (+2/+1) at 2.93 eV; (+1/0) at 3.04 eV; (0/−2) at 4.83 eV. That puts (+3/+2) 5.33 eV, (+2/+1) 2.75 eV, (+1/0) 2.65 eV and (0/−2) 0.86 eV below HSE06's conduction-band bottom.", "At a charge of +2, it has 4 O at 1.98 Å. At a charge of +1, with one unpaired electron and 64% of the atoms' spin on one Pd, it has 4 O at 2.09 to 2.15 Å and 2 Hf at 2.53 Å. At a charge of +3, with one unpaired electron and 60% of the atoms' spin on one Pd, it has 4 O at 1.96 Å. At a charge of 0, it has 4 O at 2.09 to 2.52 Å. At a charge of +4, it has 6 O at 1.93 to 2.04 Å.", "The defect's own relaxation in DD-RSH-CAM gained 0.16 eV at +4, 0.50 eV at +3, 0.09 eV at +2, 0.06 eV at +1, 0.03 eV at 0, 0.03 eV at −1 and 0.06 eV at −2.", "At a charge of +1 the defect can capture a hole from the valence-band top, which frees 3.53 eV. The atoms then move, by 2.8 amu^½ Å in mass-weighted distance, and give 1.50 eV to phonons, so the emission peaks at 2.03 eV. Of that relaxation, 0.38 eV is the correction for the cell's size, mostly for the ions' polarisation beyond it. The motion and its forces are only those within the cell. By the forces that set off that motion, the phonons' mean energy is 60 meV, and so the Huang–Rhys factor is 25. That makes the band 0.71 eV wide at half its height in the cold, and 0.78 eV at 300 K. The two states' parabolas cross 0.69 eV up, which is the classical barrier to capture without light. Any error in DD-RSH-CAM's gap passes into these energies. Stiff modes rule the phonons' mean energy, so the Huang–Rhys factor is a lower bound. This isn't the light of a transition within Pd's own d or f shells, which wasn't calculated. This hybrid's light wasn't checked against measurement.", "In the study in r²SCAN, the last hole at a charge of +4 and +3 is bound hardly more deeply, if at all, than one that traps itself in the perfect crystal, which gains 0.40 eV with its self-interaction avoided. So it may belong or pass to the host, and those charges may not be stable.", "The functionals r²SCAN, HSE06 and DD-RSH-CAM agree that this defect can turn positive (a donor level) or negative (an acceptor level), but not on its charges: in r²SCAN it is stable at a charge of +3, +2, +1, 0 and −2; in HSE06 at +2, +1, 0 and −2; in DD-RSH-CAM at +4, +3, +2, +1, 0 and −2. A level counts here however deep it is, and needn't dope the crystal. Of the levels that can be compared, (+1/0) differs most: r²SCAN, HSE06 and DD-RSH-CAM put it 53%, 55% and 59% of the way up their gaps, and differ by 6% of the gap. These results aren't independent: each hybrid starts from r²SCAN's structures and spins and tries no other charge, and r²SCAN takes HSE06's band edges.", "Across a series of dopants between the atoms in this crystal, r²SCAN, HSE06 and DD-RSH-CAM agree on the trend of the levels that all three give as values. Among 7 dopants, 33 pairs of those levels have the same charges and lie at least 5% of the gap apart in some functional, and all three put 33 of these pairs in the same order. That leaves out any level that one of them doesn't settle, on which they may agree less. On whether a dopant can turn positive, negative, both or neither anywhere in the gap, they agree for 6 of the 6 whose stable charges all three give."]}, "run_times": {"this_property": ["Our DFT code, r²SCAN DFPT permittivity and Born charges with their ground state (12 atoms, 72 k-points, further k-points of its own for the field's response): 16 s on 4 vCPUs (AMD EPYC 9R45).", "Our DFT code, RPA@r²SCAN dielectric matrix at one q-point with its ground state (12 atoms, 4 k-points, 1,243 empty bands, 150 eV screening cutoff): 13 s on 16 vCPUs (AMD EPYC).", "Our DFT code, DD-RSH-CAM single point (12 atoms, 40 k-points): 39 s on 16 vCPUs (AMD EPYC).", "Our DFT code, DD-RSH-CAM's screened stand-in single point with band energies (12 atoms, 40 k-points, bands at 5 k-points): 72 s on 16 vCPUs (AMD EPYC).", "Our DFT code, r²SCAN single point (12 atoms, 72 k-points): 15 s on 4 vCPUs (Intel Xeon).", "Our DFT code, HSE06 single point with band energies (12 atoms, 40 k-points, bands at 5 k-points): 63 s on 16 vCPUs (Intel Xeon).", "Our DFT code, r²SCAN single point with band energies (12 atoms, 126 k-points, bands at 4 k-points): 15 s on 4 vCPUs (Intel Xeon).", "Our DFT code, r²SCAN DFPT Γ-point phonons, permittivity and Born charges with their ground state (12 atoms, 72 k-points, further k-points of its own for the field's response): 29 s on 16 vCPUs (Intel Xeon).", "pydefect, finite-size charge corrections, 47 runs: 1 to 4 s each on 4 vCPUs, summing to 1.8 min.", "Its runs, timed or not, include those on the perfect crystal, and the semilocal search for the defect's structures."]}}